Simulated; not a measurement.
{"formula": "BaPdIn2", "space_group": "Cmcm", "property": "surface energy and work function", "of": {"face": "(0 1 0)", "termination": "Ba, with 2 In at 1.44 Å beneath it as cut"}, "method": {"name": "r²SCAN on a slab", "program": "dft", "known_error": "In our r²SCAN tests, work functions were 0.2 eV too low on average and up to 0.7 (37 faces of 16 crystals), and five elements' mean surface energies within 21% of measurement; compounds' are untested."}, "notes": ["The surface stress is rough: in our test on one face of a metal, it went from 0.8 to 1.9 N/m with the mesh and the thickness.", "The cut breaks 21.7 Ba–In (3.77 Å), 5.4 Ba–Ba (4.18 Å) and 5.4 Ba–Pd (3.23 Å) bonds per nm², for the two new faces together.", "The slab is bare and stoichiometric. A learned potential (PET-OMat) chose its cut and starting positions, from which r²SCAN relaxed it. A reconstruction may have been missed, and no other thickness was tried."], "values": {"surface_energy_J_per_m2": 0.58, "work_function_eV": 2.2, "tensile_surface_stress_averaged_over_directions_N_per_m": 0.3, "outer_atoms_move_out_from_slab_middle_A": {"Ba": -0.33}}, "structure": {"cell": {"a": 4.571, "b": 11.886, "c": 8.051}, "sites": [["Ba", "4c", 0, 0.0471, 0.25], ["Pd", "4c", 0, 0.7756, 0.25], ["In", "8f", 0, 0.3315, 0.0575]], "relaxed_in": "r²SCAN", "starting_structure": "a calculated one from the Materials Project", "slab": {"atoms": 24, "thickness_A": 17.8, "surface_cell": {"a": 4.57, "b": 8.05, "gamma": 90.0}}}, "ground_state": {"method": "r²SCAN", "program": "dft", "energy_above_hull_meV_per_atom": 0, "magnetic_order": "none"}, "run_times": {"this_property": ["The learned potential PET-OMat, first guess at the structure, which DFT may not use (8 atoms): 10 s on 4 vCPUs (Intel Xeon).", "The learned potential PET-OMat, screening and relaxations of candidate slabs, 3 runs (at most 112 atoms): from 27 s (1 face) to 2.0 min (13 faces) on 16 vCPUs, summing to 3.0 min.", "r²SCAN relaxation in a fixed cell, 3 runs (cell with vacuum): from 34 s (16 atoms, 64 k-points, 4 steps) to 57 s (40 atoms, 20 k-points, 7 steps) on 16 vCPUs, summing to 2.2 min.", "r²SCAN single point, 6 runs: from 15 s (8 atoms, 924 k-points) to 42 s (8 atoms, 1,015 k-points) on 16 vCPUs, summing to 3.1 min.", "Together these used 2.2 vCPU-hours.", "These runs were for 3 cuts of its faces together."]}}